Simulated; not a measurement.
{"formula": "K3HoV2O8", "space_group": "P-3m1", "property": "effective masses", "method": {"name": "r²SCAN without spin–orbit coupling or phonons, as the bare bands' conductivity masses, averaged over each edge's carriers at 300 K", "program": "Our DFT code and BoltzTraP2 26.3.1"}, "notes": ["A carrier's mass is the harmonic mean over directions.", "The distance to the next band is the least at one k-point, among the states within 0.1 eV of the edge.", "Real 4f levels, which are left out, can lie within the gap, and then take the place of a band edge.", "The remaining notes are on the crystal's structure and ground state.", "Ho is calculated as trivalent, with its 4f electrons held in the core, so their moment and levels are left out. Its PAW file is pslibrary's, regenerated with an added f projector that was set by agreement with VASP.", "The gap in r²SCAN is usually too narrow, but the 4f levels that are left out, above all Pr's and Tb's, can really lie inside a wide gap, and make the real one narrower still."], "caution": "Some of these results are doubtful; see the notes after them.", "structure": {"cell": {"a": 5.902, "c": 7.51}, "sites": [["K", "1a", 0, 0, 0], ["K", "2d", "1/3", "2/3", 0.3182], ["Ho", "1b", 0, 0, 0.5], ["V", "2d", "1/3", "2/3", 0.7599], ["O", "2d", "1/3", "2/3", 0.9789], ["O", "6i", 0.1746, 0.8254, 0.6779]], "relaxed_in": "r²SCAN", "starting_structure": "a calculated one from the Open Quantum Materials Database"}, "values": {"electron_mass_mₑ": 1.8, "electron_masses_by_direction_mₑ": {"in the ab plane": 1.4, "along c": 3.6}, "electron_density_of_states_mass_mₑ": 2.8, "effective_density_of_conduction_states_at_300_K_per_cm3": 1.2e+20, "conduction_bottom_at": "Γ", "distance_to_the_next_conduction_band_eV": 0.0, "hole_mass_mₑ": 3.3, "hole_masses_by_direction_mₑ": {"in the ab plane": 3.2, "along c": 3.6}, "hole_density_of_states_mass_mₑ": 9.5, "effective_density_of_valence_states_at_300_K_per_cm3": 7.3e+20, "valence_top_at": "M", "distance_to_the_next_valence_band_eV": 0.0}, "ground_state": {"method": "r²SCAN", "program": "our DFT code", "energy_above_hull_meV_per_atom": 0, "magnetic_order_without_4f_moments": "none"}, "notes_on_the_results": {"notes": ["Two bands meet at the conduction bottom."], "on_the_method": {"known_error": "We have no test on bands as narrow as its holes', whose masses depend strongly on the functional, and whose real carriers often hop as small polarons."}}, "run_times": {"this_property": ["Our DFT code, r²SCAN single point with band energies, 3 runs (14 atoms, 48 k-points): from 8 s (bands at 1 k-point) to 10 s (bands at 10 k-points) on 4 vCPUs (AMD EPYC), summing to 28 s.", "Our DFT code, r²SCAN single point with band energies, 4 runs (14 atoms, 48 k-points): from 7 s (bands at 233 k-points) to 16 s (bands at 320 k-points) on 16 vCPUs (AMD EPYC), summing to 46 s.", "BoltzTraP2, band interpolation and Boltzmann transport (14 atoms, 9 bands, 495 irreducible k-points): 22 s on 4 vCPUs (AMD EPYC).", "Together these used 16 vCPU-minutes."]}}